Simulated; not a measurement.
{"formula": "Na3MoF7", "space_group": "Cm", "property": "electric field gradients and quadrupole couplings", "method": {"name": "r²SCAN+U (U = 2.7 eV on Mo)", "program": "dft", "known_error": "In our tests on 74 crystals, none a known magnet or with a U, 83 quadrupole couplings lay typically 10% from the measured ones, but small ones can be far off, and in four salts with nearly degenerate d orbitals Fe's Mössbauer splittings were mostly 1.6 to 3 times too large."}, "notes": ["The gradients are for atoms at rest. Vzz is the tensor's principal value of largest size. A coupling is the size of eQVzz/h, for the isotope's tabulated quadrupole moment Q (Stone, IAEA, INDC(NDS)-0833, 2021). A site's number counts its element's sites in the structure's order.", "The gradients are those of the magnetic state, whose order, uneven filling of the orbitals or slight distortion can give a site a gradient or an asymmetry that the structure's symmetry forbids. Where it makes a site's atoms differ, the largest is given. An NQR line leaves out the hyperfine field of that order, which would split it.", "The remaining notes are on the crystal's structure and ground state.", "The gap in r²SCAN+U may be too narrow, but a U on Mo or W can also open a gap in a crystal that is really a metal.", "r²SCAN+U can choose the wrong magnetic order, or give one to a crystal that really has none."], "caution": "The crystal's structure or ground state is in some doubt; see the notes after the results.", "structure": {"cell": {"a": 7.458, "b": 7.805, "c": 6.036, "beta": 123.75}, "sites": [["Na", "2a", 0, 0, 0], ["Na", "4b", 0.0286, 0.2718, 0.5701], ["Mo", "2a", 0.4777, 0, 0.0345], ["F", "2a", 0.1522, 0, 0.7593], ["F", "2a", 0.3571, 0, 0.2683], ["F", "2a", 0.6567, 0, 0.877], ["F", "4b", 0.1805, 0.3347, 0.3142], ["F", "4b", 0.3985, 0.2299, 0.8438]], "relaxed_in": "r²SCAN+U (U = 2.7 eV on Mo)", "starting_structure": "a calculated one from the Alexandria database"}, "values": {"sites": {"Na1": {"Vzz_1e21_V_per_m2": 1.61, "asymmetry": 0.59, "Vzz_axis": "at 72° to its shortest bond (to F)", "isotope": "23Na", "quadrupole_coupling_size_MHz": 4.04, "highest_NQR_line_MHz": 2.13}, "Na2": {"Vzz_1e21_V_per_m2": 0.7, "asymmetry": 0.46, "Vzz_axis": "at 69° to its shortest bond (to F)", "isotope": "23Na", "quadrupole_coupling_size_MHz": 1.75, "highest_NQR_line_MHz": 0.904}, "Mo": {"Vzz_1e21_V_per_m2": -8.15, "asymmetry": 0.68, "isotope": "95Mo", "quadrupole_coupling_size_MHz": 4.34, "highest_NQR_line_MHz": 1.21}, "F1": {"Vzz_1e21_V_per_m2": 10.7, "asymmetry": 0.11}, "F2": {"Vzz_1e21_V_per_m2": 8.68, "asymmetry": 0.11}, "F3": {"Vzz_1e21_V_per_m2": 8.8, "asymmetry": 0.38}, "F4": {"Vzz_1e21_V_per_m2": 9.21, "asymmetry": 0.53}, "F5": {"Vzz_1e21_V_per_m2": 9.84, "asymmetry": 0.19}}}, "ground_state": {"method": "r²SCAN+U", "program": "dft", "energy_above_hull_meV_per_atom": 1, "magnetic_order": "ferromagnetic", "kind_of_order_is_decided_in_this_method": false}, "notes_on_the_results": {"notes": ["The remaining notes are on the crystal's structure and ground state.", "The magnetic order is undecided, since the lowest states are too close to rank with confidence.", "The gap depends on the order: in r²SCAN+U and on the same k-points, another state, with opposed spins and no net moment, has a gap that is 0.07 eV wider.", "The electrons with a U may settle in several states, and this is the lowest that a search found in this cell."]}, "run_times": {"this_property": ["r²SCAN+U single point with electric field gradients (11 atoms, 294 k-points, spin-polarised): 36 s on 16 vCPUs (Intel Xeon)."]}}